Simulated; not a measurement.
{"material": "amorphous SiO₂/largely crystalline HfO₂ with an oxide layer of 50% Ga and 50% In, at 10.9×10¹⁴ cations/cm²", "family": "thinner and thicker dipole layers between amorphous silica and largely crystalline hafnia", "design": {"dopant": "In", "codopant": "Ga", "share": 50, "cations": 12}, "added_cations_1e14_per_cm2": {"Ga": 5.44, "In": 5.44}, "method": "Learned potentials made this structure. NEP89 quenched the two films, and PET-MAD relaxed them, and then, with every mass set to 25 u, melted the middle of the stack at 5000 K, held it at 3200 K for 4.5 ps, cooled it to 1400 K in 9 ps and then to 100 K, and relaxed it. r²SCAN at 500 eV (PAW, Γ point, dipole correction) then relaxed it for up to 12 steps, towards 0.12 eV/Å. Atoms tagged 0 stayed where the potentials put them, and those tagged 2 moved as one body. The undoped stacks' and crystalline oxides' values were calculated beforehand in the DFT code, with the same PAW files. A threshold shift is the vacuum step of a blank, which is the same stack with a layer of HfO₂, less this stack's. The blank's layer has as many cations as this one. What HSE06 adds to the blank is taken from a blank with eight. No cell was tested for whether bonds still join the silica to the hafnia.", "check_against_measurements": "At this dose the method failed its check. With La, Al and Y, mean shifts from the blank were 0.37 V off, where predicting no shift gives 0.29, though the three came out in the measured order. From the stack with no layer, which wasn't the check's zero, they were 0.20 V off. The measured values were interpolated or scaled from other doses, and the other elements and quantities are unchecked at this one. No measured shift was compared for Ga. No measured shift was compared for In.", "limits": "There is no silicon channel, gate metal or fixed charge, and the layer was put at the interface by hand. The potentials have no explicit long-range electrostatics. PET-MAD's energies favour large dipoles more than r²SCAN's do, so it probably exaggerates differences between layers. The slab's free faces can set its gap. The melt's height is fixed by an assumed volume for each oxide, which the added thickness mostly repeats.", "note": "This is one small glass. Its step scatters from glass to glass by 0.6 to 1.2 V, depending on the layer, so only the mean of many is a prediction. A state's shares are as the DFT code divides it among the atoms, and another division would give other shares.", "zero_of_the_shifts": "The blank only adds HfO₂ to HfO₂, which should shift nothing, yet its vacuum step lies 0.41 ± 0.05 V from that of the stack with no layer, for an unknown cause. So the zero of these shifts is unsure by about that much, and those from the blank were mostly more negative than the measured ones. This layer's mean shift is negative from the blank and positive from the stack with no layer, so the calculation doesn't show which way it moves a threshold.", "threshold_shift_of_all_cells_V": {"mean": -0.045, "standard_error": 0.074, "cells": 126, "mean_from_the_stack_with_no_layer": 0.359}, "r2SCAN": {"vacuum_step_hafnia_less_silica_eV": -0.498, "slab_gap_eV": 2.67, "highest_filled_state_shares": {"O": 0.95, "Si": 0.0, "Hf": 0.05, "Ga": 0.0, "In": 0.0}, "lowest_empty_state_shares": {"O": 0.55, "Si": 0.03, "Hf": 0.02, "Ga": 0.1, "In": 0.3}, "threshold_shift_V": -0.788, "largest_force_left_eV_per_angstrom": 0.027, "dopants": {"Ga": {"effective_coordination_number": 4.26, "oxygen_bond_angstrom": 1.885, "share_of_its_oxygens_on_Si": 0.24, "share_of_its_oxygens_on_Hf": 0.43}, "In": {"effective_coordination_number": 4.83, "oxygen_bond_angstrom": 2.159, "share_of_its_oxygens_on_Si": 0.39, "share_of_its_oxygens_on_Hf": 0.3}}, "Si_O_Si_bridges": 43, "oxygens_on_one_Si": 10, "O_O_bonds": 0}, "structure_from_the_learned_potentials": {"cell_angstrom": [10.5, 10.5, 30.0], "elements": "O O Si Si Si Si O Si O O O Si O O O O O O O O Si Si Si Si O O O O O O O Si O O O O O O Si O Si O O O Si Si Si Si O O Si Si Si O O O Si O O O O O O Si Si Si O O O O O O Hf O O O Hf O Hf O O Hf Hf O Hf O O O O Hf O Hf Hf O O O O O O O O O O O O O O O O Hf O O Hf Hf O Hf O O O O Hf Hf Hf O Hf Hf Hf Hf O O O O O O Hf O O O O Hf Hf O O Hf Ga In O O O O O Ga O O O O In O Ga Ga O In O O O Ga In O Ga In O O In O", "tags": "010000111110011101010010010000100010011011011011111011111011000100110000112111222221222122211122112221212111111212222112121212211211222112112121111111111111111111111111111111", "positions_angstrom": [[1.488, 1.186, 6.979], [3.701, 1.184, 10.272], [5.208, 3.607, 6.323], [2.001, 6.512, 8.544], [0.108, 1.765, 7.674], [2.524, 10.424, 6.753], [0.262, 3.773, 11.074], [7.902, 1.037, 11.897], [3.382, 5.217, 12.547], [4.07, 5.501, 15.224], [6.891, 2.287, 12.211], [10.142, 4.735, 7.974], [2.964, 9.984, 8.272], [7.741, 8.25, 10.701], [2.332, 9.64, 10.837], [7.865, 0.008, 13.138], [0.076, 7.246, 5.18], [9.125, 7.515, 13.008], [6.92, 10.474, 6.192], [3.504, 0.257, 12.833], [5.449, 0.636, 6.526], [6.545, 5.991, 6.465], [4.7, 5.741, 11.739], [3.738, 6.014, 6.188], [5.057, 3.62, 7.94], [6.572, 3.756, 9.983], [7.717, 6.801, 5.709], [5.443, 2.107, 5.846], [2.614, 6.814, 5.356], [1.752, 9.341, 5.822], [2.047, 7.195, 10.008], [5.653, 4.68, 9.003], [9.348, 0.839, 7.165], [1.266, 7.563, 7.548], [5.339, 9.458, 9.829], [9.539, 5.99, 7.153], [3.376, 6.123, 7.773], [1.884, 7.844, 12.589], [9.508, 4.744, 10.726], [9.103, 8.836, 6.295], [2.736, 0.598, 11.472], [0.237, 1.731, 9.3], [10.342, 3.314, 7.193], [7.424, 0.348, 10.532], [6.884, 3.776, 11.572], [9.23, 7.217, 6.109], [3.17, 4.7, 14.078], [7.138, 10.267, 14.592], [4.67, 5.433, 10.112], [9.12, 4.416, 9.188], [0.202, 2.156, 10.876], [4.172, 0.146, 9.151], [1.469, 8.292, 11.061], [8.356, 4.396, 11.787], [9.734, 6.33, 10.805], [10.398, 8.698, 10.996], [9.126, 7.732, 11.39], [7.96, 9.428, 8.389], [1.488, 1.572, 11.649], [1.58, 5.064, 14.383], [6.523, 4.466, 5.897], [3.907, 4.44, 5.76], [3.986, 0.092, 6.006], [7.025, 9.466, 9.792], [1.427, 7.761, 5.931], [8.323, 10.082, 6.963], [5.869, 4.756, 12.339], [4.964, 7.28, 12.134], [5.176, 6.732, 5.998], [1.083, 5.178, 8.584], [6.45, 5.825, 8.116], [5.37, 0.556, 8.145], [7.497, 1.6, 20.572], [1.98, 4.137, 17.172], [7.516, 4.168, 22.998], [0.433, 8.42, 18.938], [5.686, 9.295, 19.239], [9.31, 5.539, 21.206], [7.517, 7.948, 24.377], [0.521, 6.702, 22.795], [4.016, 4.173, 23.007], [5.767, 5.284, 23.281], [4.014, 7.951, 24.383], [9.228, 8.016, 20.887], [5.767, 0.04, 23.29], [0.516, 4.172, 23.007], [9.266, 1.403, 24.77], [5.694, 3.012, 15.78], [2.265, 1.407, 24.777], [4.016, 2.703, 24.401], [5.766, 1.405, 24.767], [0.462, 6.927, 20.671], [7.483, 6.841, 20.679], [2.337, 2.831, 20.899], [2.266, 9.1, 24.814], [2.266, 3.852, 24.82], [3.478, 2.723, 18.633], [0.453, 3.034, 19.156], [9.263, 3.848, 24.819], [0.519, 9.426, 22.997], [4.009, 1.454, 22.814], [5.751, 8.032, 20.834], [2.265, 6.657, 24.76], [5.335, 8.933, 17.164], [7.515, 1.45, 22.812], [9.612, 10.233, 17.577], [8.654, 3.634, 16.34], [5.733, 5.552, 21.137], [7.5, 8.111, 19.0], [9.303, 4.179, 19.646], [5.764, 0.403, 21.141], [4.004, 6.702, 22.797], [9.021, 9.409, 19.389], [0.518, 7.95, 24.382], [5.768, 9.096, 24.809], [2.266, 0.046, 23.295], [7.516, 9.422, 22.991], [0.243, 2.111, 16.343], [1.115, 0.622, 19.062], [4.015, 9.427, 22.997], [2.34, 9.475, 19.52], [0.516, 2.703, 24.402], [4.067, 1.649, 20.568], [9.268, 6.653, 24.749], [0.593, 1.681, 20.713], [9.266, 5.283, 23.281], [2.266, 5.29, 23.286], [3.956, 6.823, 20.687], [5.797, 2.839, 20.23], [5.769, 3.849, 24.82], [0.405, 5.536, 19.179], [2.312, 0.274, 21.185], [5.764, 6.656, 24.748], [0.518, 1.455, 22.814], [7.516, 2.701, 24.398], [2.184, 5.537, 21.118], [9.32, 0.273, 20.933], [9.265, 9.093, 24.807], [2.24, 9.594, 17.334], [8.9, 1.615, 17.043], [9.268, 0.04, 23.29], [2.156, 8.033, 20.943], [7.515, 6.696, 22.793], [2.143, 4.269, 19.421], [0.486, 9.073, 17.045], [0.74, 7.042, 14.148], [9.226, 2.81, 21.09], [5.829, 4.904, 17.554], [3.424, 3.112, 14.284], [7.838, 0.725, 15.683], [7.581, 5.253, 19.379], [5.79, 4.553, 19.445], [6.961, 6.009, 15.272], [9.741, 6.01, 15.197], [9.398, 1.587, 11.63], [3.89, 8.13, 19.155], [4.075, 4.027, 16.848], [7.199, 8.632, 14.91], [6.977, 4.34, 16.166], [3.836, 9.719, 16.354], [8.236, 2.522, 18.77], [3.886, 8.75, 12.999], [3.962, 5.286, 19.279], [4.072, 0.165, 19.195], [3.805, 8.396, 15.021], [8.343, 7.132, 14.672], [1.985, 1.679, 17.429], [0.167, 8.548, 15.389], [4.658, 1.797, 14.8], [0.227, 4.259, 15.906], [3.546, 1.026, 16.109], [7.338, 0.141, 19.133], [5.407, 7.263, 15.795], [5.571, 0.206, 14.473]]}, "structure_after_r2SCAN": {"cell_angstrom": [10.5, 10.5, 30.0], "elements": "O O Si Si Si Si O Si O O O Si O O O O O O O O Si Si Si Si O O O O O O O Si O O O O O O Si O Si O O O Si Si Si Si O O Si Si Si O O O Si O O O O O O Si Si Si O O O O O O Hf O O O Hf O Hf O O Hf Hf O Hf O O O O Hf O Hf Hf O O O O O O O O O O O O O O O O Hf O O Hf Hf O Hf O O O O Hf Hf Hf O Hf Hf Hf Hf O O O O O O Hf O O O O Hf Hf O O Hf Ga In O O O O O Ga O O O O In O Ga Ga O In O O O Ga In O Ga In O O In O", "tags": "010000111110011101010010010000100010011011011011111011111011000100110000112111222221222122211122112221212111111212222112121212211211222112112121111111111111111111111111111111", "positions_angstrom": [[1.488, 1.186, 6.979], [3.68, 1.237, 10.217], [5.208, 3.607, 6.323], [2.001, 6.512, 8.544], [0.108, 1.765, 7.674], [2.524, 10.424, 6.753], [0.201, 3.834, 11.043], [7.888, 1.037, 11.837], [3.269, 5.124, 12.304], [3.887, 5.317, 14.959], [6.892, 2.286, 12.202], [10.142, 4.735, 7.974], [2.964, 9.984, 8.272], [7.715, 8.303, 10.682], [2.322, 9.711, 10.85], [7.889, -0.09, 12.985], [0.076, 7.246, 5.18], [9.113, 7.344, 12.865], [6.92, 10.474, 6.192], [3.457, 0.436, 12.783], [5.449, 0.636, 6.526], [6.545, 5.991, 6.465], [4.64, 5.722, 11.677], [3.738, 6.014, 6.188], [5.057, 3.62, 7.94], [6.558, 3.743, 9.976], [7.717, 6.801, 5.709], [5.443, 2.107, 5.846], [2.614, 6.814, 5.356], [1.752, 9.341, 5.822], [2.069, 7.246, 9.978], [5.653, 4.68, 9.003], [9.348, 0.839, 7.165], [1.266, 7.563, 7.548], [5.308, 9.484, 9.86], [9.539, 5.99, 7.153], [3.376, 6.123, 7.773], [1.902, 7.868, 12.538], [9.437, 4.779, 10.664], [9.103, 8.836, 6.295], [2.684, 0.702, 11.406], [0.232, 1.745, 9.291], [10.342, 3.314, 7.193], [7.388, 0.42, 10.444], [6.848, 3.78, 11.569], [9.23, 7.217, 6.109], [2.968, 4.572, 13.805], [7.028, 9.989, 14.328], [4.664, 5.452, 10.054], [9.079, 4.369, 9.14], [0.158, 2.222, 10.844], [4.172, 0.146, 9.151], [1.48, 8.327, 11.046], [8.301, 4.466, 11.756], [9.665, 6.362, 10.587], [10.398, 8.703, 10.947], [9.116, 7.732, 11.291], [7.96, 9.428, 8.389], [1.454, 1.672, 11.61], [1.379, 4.936, 14.042], [6.523, 4.466, 5.897], [3.907, 4.44, 5.76], [3.986, 0.092, 6.006], [7.008, 9.501, 9.772], [1.427, 7.761, 5.931], [8.323, 10.082, 6.963], [5.787, 4.724, 12.307], [4.915, 7.24, 12.11], [5.176, 6.732, 5.998], [1.083, 5.178, 8.584], [6.45, 5.825, 8.116], [5.37, 0.556, 8.145], [7.312, 1.372, 20.183], [1.819, 3.941, 16.774], [7.327, 3.909, 22.582], [0.263, 8.182, 18.558], [5.524, 9.079, 18.938], [9.118, 5.292, 20.78], [7.327, 7.69, 23.961], [0.332, 6.443, 22.38], [3.827, 3.915, 22.592], [5.578, 5.025, 22.866], [3.825, 7.693, 23.967], [9.055, 7.772, 20.497], [5.577, -0.219, 22.874], [0.327, 3.914, 22.592], [9.077, 1.144, 24.354], [5.519, 2.713, 15.12], [2.076, 1.149, 24.361], [3.827, 2.445, 23.985], [5.577, 1.146, 24.352], [0.283, 6.674, 20.265], [7.301, 6.59, 20.275], [2.151, 2.598, 20.464], [2.077, 8.841, 24.398], [2.077, 3.593, 24.405], [3.256, 2.436, 18.198], [0.255, 2.799, 18.734], [9.073, 3.589, 24.403], [0.33, 9.168, 22.582], [3.819, 1.196, 22.398], [5.563, 7.764, 20.47], [2.076, 6.398, 24.345], [5.239, 8.708, 16.856], [7.326, 1.191, 22.396], [9.408, 10.01, 17.216], [8.472, 3.339, 15.867], [5.557, 5.281, 20.719], [7.314, 7.89, 18.644], [9.111, 3.963, 19.217], [5.567, 0.122, 20.718], [3.815, 6.444, 22.381], [8.841, 9.181, 19.03], [0.329, 7.691, 23.966], [5.579, 8.837, 24.393], [2.077, -0.213, 22.879], [7.327, 9.164, 22.575], [0.072, 1.864, 15.958], [0.877, 0.363, 18.711], [3.825, 9.168, 22.582], [2.156, 9.237, 19.173], [0.327, 2.444, 23.986], [3.865, 1.406, 20.162], [9.078, 6.394, 24.334], [0.394, 1.474, 20.319], [9.077, 5.025, 22.866], [2.077, 5.031, 22.87], [3.771, 6.557, 20.279], [5.601, 2.576, 19.844], [5.58, 3.591, 24.404], [0.214, 5.307, 18.744], [2.146, 0.04, 20.785], [5.575, 6.397, 24.332], [0.329, 1.196, 22.399], [7.327, 2.442, 23.982], [1.99, 5.285, 20.682], [9.13, 0.04, 20.557], [9.076, 8.834, 24.391], [2.058, 9.461, 16.993], [8.714, 1.39, 16.694], [9.078, -0.219, 22.875], [1.968, 7.784, 20.565], [7.325, 6.438, 22.378], [1.96, 4.034, 18.96], [0.308, 8.881, 16.737], [0.666, 6.925, 13.969], [9.031, 2.588, 20.671], [5.64, 4.373, 17.136], [3.143, 2.976, 14.041], [7.483, 0.481, 15.496], [7.381, 5.03, 18.935], [5.605, 4.278, 19.025], [6.823, 5.772, 15.014], [9.66, 5.88, 15.104], [9.368, 1.627, 11.589], [3.709, 7.9, 18.78], [3.89, 3.572, 16.35], [7.128, 8.381, 14.635], [6.773, 3.997, 15.694], [3.723, 9.513, 16.151], [8.034, 2.306, 18.369], [4.001, 8.855, 12.931], [3.8, 5.032, 18.869], [3.879, -0.071, 18.78], [3.62, 8.193, 14.828], [8.246, 6.888, 14.494], [1.779, 1.354, 17.046], [0.005, 8.466, 15.064], [4.388, 1.479, 14.25], [0.061, 4.027, 15.576], [3.453, 0.795, 15.73], [7.175, -0.087, 18.765], [5.223, 6.998, 15.506], [5.45, -0.214, 13.994]]}, "run_times": ["melt and quench of 2 cells with the learned potential PET-MAD, 64 runs (174 atoms): 2,272 to 5,808 s each on 4 vCPUs (AMD EPYC, Intel Xeon).", "r²SCAN relaxation, 127 runs (174 atoms): 98 to 1,355 s each on 16 vCPUs (AMD EPYC, Intel Xeon).", "HSE06 single point, 4 runs (174 atoms): 565 to 763 s each on 16 vCPUs (AMD EPYC)."]}